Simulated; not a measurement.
{"formula": "CsRbMoO4", "space_group": "P2_1/m", "property": "orbital make-up of the electronic states", "method": {"name": "r²SCAN, with Löwdin's projections of the states", "program": "our DFT code", "known_error": "In our tests on 61 crystals, our DFT code and VASP agreed within 0.05 eV on a centre and 1 point on a share nine times in ten, but another choice of orbitals often changes a share by 10 to 60% of itself, and typically moves a centre by 0.1 eV, or by 0.3 for an early metal's d and 0.7 for a metal's p."}, "notes": ["Our DFT code projects the states on free atoms' orbitals, made orthogonal by Löwdin's method, and our own script averages over energy, so counts and shares are approximate.", "A shell's centre is the mean energy of the middle 80% of its filled states, over all its element's atoms, and its marks are the means around their 10% and 90% points. Its count includes its share of the bonds, so a formally empty shell has one too.", "What a shell has below the lowest energy that is counted, as in the 2s bands of N, O and F, is left out, so its count can be short.", "Energies are from the valence-band top, and states are counted down to −12 eV, or −17 for Cs 5p and Rb 4p. A shell may have gaps between its marks, so its centre is a mean and needn't be a level. Weight in a distant band can pull a mark far out, and the centre too.", "The shares of the highest filled and the lowest empty state are means over any states that are degenerate with them. Those within 0.3 eV can differ, since a flatter band nearby can outweigh that state.", "The rest of the states lies in shells that aren't named, such as most elements' outer s, or in no orbital, as between the atoms. Most metals' empty p shells aren't projected on, so their neighbours' counts and shares take in part of that weight.", "The empty d shell of Cs isn't projected on, so the other atoms' shares take in part of that weight.", "These states are calculated without spin–orbit coupling, which would split Cs 5p and Rb 4p.", "The remaining notes are on the crystal's structure and ground state.", "In a wide-gap oxide of Ti, V, Nb, Ta, Mo or W, the gap in r²SCAN is typically 0 to 15% below the measured edge of absorption, by our tests."], "values": {"filled_shells": {"Cs 5p": {"electrons_per_atom": 6.0, "centre_eV": -5.84, "lower_mark_eV": -6.2, "upper_mark_eV": -5.1}, "Rb 4p": {"electrons_per_atom": 6.0, "centre_eV": -8.55, "lower_mark_eV": -8.7, "upper_mark_eV": -8.4}, "Mo 4d": {"electrons_per_atom": 3.5, "centre_eV": -2.89, "lower_mark_eV": -3.2, "upper_mark_eV": -2.7}, "O 2p": {"electrons_per_atom": 4.9, "centre_eV": -1.22, "lower_mark_eV": -3.0, "upper_mark_eV": -0.2}}, "shares_within_0.3_eV_of_the_valence_band_top_percent": {"O 2p": 98, "the rest": 2}, "shares_within_0.3_eV_of_the_conduction_band_bottom_percent": {"Mo 4d": 53, "O 2p": 37, "the rest": 9}, "shares_of_the_highest_filled_state_percent": {"O 2p": 98, "the rest": 2}, "shares_of_the_lowest_empty_state_percent": {"Mo 4d": 52, "O 2p": 32, "the rest": 16}}, "structure": {"cell": {"a": 5.749, "b": 6.367, "c": 8.507, "beta": 104.69}, "sites": [["Cs", "2e", 0.1525, 0.25, 0.1163], ["Rb", "2e", 0.7919, 0.25, 0.4697], ["Mo", "2e", 0.4068, 0.25, 0.7392], ["O", "2e", 0.3105, 0.25, 0.5219], ["O", "2e", 0.725, 0.25, 0.7944], ["O", "4f", 0.2925, 0.0216, 0.8102]], "relaxed_in": "r²SCAN", "starting_structure": "a calculated one from the Alexandria database"}, "ground_state": {"method": "r²SCAN", "program": "our DFT code", "energy_above_hull_meV_per_atom": 26, "magnetic_order": "none"}, "notes_on_the_results": {"notes": ["The highest energy at which Cs 5p holds most of the states is −5.46 eV, and the next band begins 2.25 eV above that. The highest energy at which Rb 4p holds most of the states is −8.41 eV, and the next band begins 2.15 eV above that."]}, "run_times": {"this_property": ["Our DFT code, r²SCAN single point with density of states (14 atoms, 60 k-points, 630-point k-mesh for the density of states): 35 s on 16 vCPUs (Intel Xeon)."]}}